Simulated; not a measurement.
{"formula": "Ag5Au3S4", "space_group": "P1", "property": "refractive index and optical absorption", "method": {"name": "r²SCAN by independent particles, moved to HSE06's gap, without excitons, local fields, phonons or spin–orbit coupling", "program": "dft", "known_error": "In our tests on 54 crystals with direct gaps over 1.2 eV, it missed the refractive index measured below the gap by 3% on average, while Abbe numbers were about a quarter too high, and absorption near the edge was often only half the measured."}, "notes": ["If p, d or f levels of Au form a band edge, spin–orbit coupling mixes them, which can brighten a weak or forbidden transition, though not one that parity forbids, and can shrink the spread between polarisations.", "The onsets share the error of HSE06's gap. In our tests on 80 compounds of Cu or Ag, HSE06 missed the measured gap by 0.35 eV on average, and was usually too narrow.", "Coordinates of k are in the reciprocal axes of the conventional cell.", "The remaining notes are on the crystal's structure and ground state.", "r²SCAN puts Cu's and Ag's filled d levels too high, so such a compound's gap is typically 0.6 to 1.1 eV too narrow, and can close."], "caution": "Some of these results are doubtful; see the notes after them.", "values": {"refractive_index_at_long_wavelengths": 2.76, "electronic_permittivity": 7.63, "refractive_index_at_589_nm": 3.13, "refractive_index_at_589_nm_by_polarisation": {"at 51° from a": 3.04, "at 22° from b": 3.13, "at 32° from c": 3.21}, "birefringence_at_long_wavelengths": 0.131, "birefringence_at_589_nm": 0.171, "abbe_number": null, "onset_of_direct_absorption_at_1_per_μm_eV": 1.94, "onset_above_band_gap_eV": 0.07, "onset_of_direct_absorption_at_10_per_μm_eV": 2.71, "direct_absorption_at_589_nm_per_μm": 1.6, "efficiency_of_an_ideal_solar_cell_0.5_μm_thick_by_direct_absorption_percent": 21.3}, "structure": {"cell": {"a": 4.691, "b": 4.791, "c": 12.997, "alpha": 90.72, "beta": 89.98, "gamma": 111.44}, "sites": [["Ag", "1a", 0, 0, 0], ["Ag", "1a", -0.0412, 0.8709, 0.2258], ["Ag", "1a", 0.4368, 0.0564, 0.7531], ["Ag", "1a", 0.3983, 0.4223, 0.1491], ["Ag", "1a", 0.7202, 0.3256, 0.5057], ["Au", "1a", 0.2222, 0.5608, 0.8968], ["Au", "1a", 0.2748, 0.5185, 0.6311], ["Au", "1a", 0.2321, 0.5764, 0.3703], ["S", "1a", 0.4575, 0.8755, 0.0335], ["S", "1a", 0.5867, 0.782, 0.4997], ["S", "1a", 0.9972, 0.2244, 0.764], ["S", "1a", 0.8635, 0.3335, 0.2466]], "relaxed_in": "r²SCAN", "starting_structure": "a calculated one from the Materials Project"}, "ground_state": {"method": "r²SCAN", "program": "dft", "energy_above_hull_meV_per_atom": 35, "magnetic_order": "none"}, "notes_on_the_results": {"notes": ["Every transition is moved up by 0.59 eV, which makes the least direct gap 1.91 eV, as in HSE06. The band gap in HSE06 is 1.87 eV, and without phonons nothing is absorbed between the two.", "The transition across r²SCAN's least direct gap, at a point near k = (0.04, 0.01, −0.14), is weak: its Kane energy 2|p|²/m is 0.50 eV, as a mean over polarisations. The first transition at that point whose mean Kane energy is 1 eV or more lies 1.47 eV higher.", "Some polarisation reaches 1 per μm at 1.91 eV, and at 2.38 eV all of them do, a spread of 0.47 eV. The first polarisation lies at 31° from b and the last nearly perpendicular to the ab plane, 81° apart.", "Up to 9 eV, the mean ε₂, smoothed, has a peak of 9.1 at 3.6 eV.", "Light of 589 nm lies above the direct gap, so the index there is the real part of a complex one, which we haven't tested and which can change fast with the wavelength. The mean index rises by 0.3502 from 656 to 486 nm, for an Abbe number of 6.1, which doesn't count, since the crystal absorbs at or near those wavelengths.", "Sunlight (AM1.5G) offers 17.8 mA/cm² above the band gap of 1.87 eV, of which a film 500 nm thick on a mirror, with no reflection at its front, absorbs 14.8. With only the radiative loss of a perfect absorber with that gap, a film's efficiency would be 21.3%.", "The remaining notes are on the crystal's structure and ground state.", "The crystal's relaxation moved far from the starting structure.", "Started from a learned potential's guess instead, DFT relaxes the crystal into another form, with space group C2 and 23.47 Å³ per atom, which is 18 meV per atom lower, and which the energy above the hull doesn't count.", "Learned potentials relaxed some other structures of this formula and put them higher, and DFT didn't calculate them, so one may still be lower."]}, "run_times": {"this_property": ["HSE06 single point with band energies (12 atoms, 60 k-points, bands at 6 k-points): 53 s on 16 vCPUs (AMD EPYC).", "r²SCAN single point with independent-particle optics, 2 runs (12 atoms, 72 k-points): 52 s (1 k-point for the optics, 18 empty bands) and 15 min (51 empty bands) on 4 vCPUs (AMD EPYC).", "Together these used 76 vCPU-minutes."]}}